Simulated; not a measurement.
{"formula": "Ni5Pt7", "space_group": "P-1", "property": "Bader charges", "method": {"name": "r²SCAN, with Bader's analysis of the density", "program": "our DFT code", "known_error": "In our tests on over 100 crystals, our DFT code's and VASP's mean charges of an element differed by 0.01 e in the median, and by about 0.3 e at most, in perchlorates, where our DFT code's match a calculation with all the electrons."}, "notes": ["Sites are numbered by element in the order of the structure's list, and are given only where an element's atoms differ by 0.05 e or more.", "A Bader charge is not an oxidation state: in a salt it's usually smaller, and in an alloy it also counts how the atoms share the space.", "Our own script averages the atoms' charges, and gives any maximum of the density on a bond between two like atoms of a non-metal or metalloid to those atoms.", "Electrons between the atoms, as in an electride, count as an atom's unless the density has a maximum there.", "The values leave out spin–orbit coupling.", "The remaining notes are on the crystal's structure and ground state.", "r²SCAN can give a metal moments that are too large, or that the real one lacks, and can choose the wrong order."], "values": {"mean_charges_e": {"Ni": 0.43, "Pt": -0.3}, "charges_of_unlike_sites_e": {"Pt1": -0.28, "Pt2": -0.3, "Pt3": -0.37, "Pt4": -0.26}, "mean_basin_volumes_Å3": {"Ni": 10.2, "Pt": 16.1}}, "structure": {"cell": {"a": 4.661, "b": 5.342, "c": 7.066, "alpha": 68.31, "beta": 89.58, "gamma": 90.22}, "sites": [["Ni", "1a", 0, 0, 0], ["Ni", "2i", 0.1628, 0.0843, 0.3331], ["Ni", "2i", 0.3351, 0.6628, 0.6654], ["Pt", "1c", 0, 0.5, 0], ["Pt", "2i", 0.1694, 0.5878, 0.3357], ["Pt", "2i", 0.3271, 0.1506, 0.6571], ["Pt", "2i", 0.4968, 0.2459, 0.0064]], "relaxed_in": "r²SCAN", "starting_structure": "a calculated one from the Alexandria database"}, "ground_state": {"method": "r²SCAN", "program": "our DFT code", "energy_above_hull_meV_per_atom": 45, "magnetic_order": "ferromagnetic"}, "run_times": {"this_property": ["Our DFT code, r²SCAN single point with Bader charges (12 atoms, 594 k-points, spin-polarised): 4.5 min on 16 vCPUs (AMD EPYC)."]}}